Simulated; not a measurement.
{"formula": "TiRhPd", "space_group": "P6_3/mmc", "property": "plasma frequency and Fermi velocity", "method": {"name": "r²SCAN", "program": "The DFT code and BoltzTraP2 26.3.1", "known_error": "In our tests on 28 metals, its plasma frequencies missed the measured ones by 13% in the median and were mostly too high, most of all in the magnets Fe and FeSn, at 1.7 and 2.6 times the measured."}, "notes": ["BoltzTraP2 interpolated the bands from 1183 irreducible k-points. The sums over the Fermi surface are at 300 K, without spin–orbit coupling. The plasma frequency is Drude's, unscreened. All electrons are taken to have one mean free path λ, which isn't calculated. Correlations that make electrons heavier are left out."], "structure": {"cell": {"a": 4.359, "c": 5.356}, "sites": [["Ti", "2c", "1/3", "2/3", 0.25], ["Rh", "2d", "1/3", "2/3", 0.75], ["Pd", "2a", 0, 0, 0]], "relaxed_in": "r²SCAN", "starting_structure": "a calculated one from the Alexandria database"}, "values": {"plasma_frequency_eV": 3.98, "rms_fermi_velocity_1e5_m_per_s": 3.2, "resistivity_times_mean_free_path_1e-16_ohm_m2": 10.7, "lowest_plasma_frequency_eV": 3.97, "highest_plasma_frequency_eV": 3.98, "resistivity_times_mean_free_path_along_best_axis_1e-16_ohm_m2": 8.71, "resistivity_times_mean_free_path_along_worst_axis_1e-16_ohm_m2": 12.1}, "ground_state": {"method": "r²SCAN", "program": "dft", "energy_above_hull_meV_per_atom": 79, "magnetic_order": "none"}, "notes_on_the_results": {"notes": ["The plasma frequency is 3.98 eV in the ab plane and 3.97 along c, with a root mean square of 3.98. On their own k-mesh, these sums have 0.87 states per eV and atom at the Fermi level.", "The resistivity times λ is 12.1 × 10⁻¹⁶ Ω m² in the ab plane and 8.71 along c, with a harmonic mean of 10.7."]}, "run_times": {"this_property": ["r²SCAN single point with band energies, 5 runs (6 atoms, 648 k-points): from 10 s (bands at 80 k-points) to 22 s (bands at 320 k-points) on 4 vCPUs (AMD EPYC), summing to 84 s.", "r²SCAN single point with band energies, 2 runs (6 atoms, 648 k-points): 7 s (bands at 432 k-points) and 12 s (bands at 1,183 k-points) on 16 vCPUs (AMD EPYC).", "BoltzTraP2, band interpolation and Boltzmann transport, 4 runs (6 atoms, 5 bands): from 3 s (80 irreducible k-points) to 14 s (1,183 irreducible k-points) on 4 vCPUs (AMD EPYC), summing to 26 s.", "Together these used 12 vCPU-minutes."]}}